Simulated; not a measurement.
{"formula": "EuCuSb", "space_group": "P6_3/mmc", "property": "orbital make-up of the electronic states", "method": {"name": "r²SCAN, with Löwdin's projections of the states", "program": "our DFT code", "known_error": "In our tests on 61 crystals, our DFT code and VASP agreed within 0.05 eV on a centre and 1 point on a share nine times in ten, but another choice of orbitals often changes a share by 10 to 60% of itself, and typically moves a centre by 0.1 eV, or by 0.3 for an early metal's d and 0.7 for a metal's p."}, "notes": ["Our DFT code projects the states on free atoms' orbitals, made orthogonal by Löwdin's method, and our own script averages over energy, so counts and shares are approximate.", "A shell's centre is the mean energy of the middle 80% of its filled states, over all its element's atoms, and its marks are the means around their 10% and 90% points. Its count includes its share of the bonds, so a formally empty shell has one too.", "Energies are from the Fermi level, and states are counted down to −12 eV, or −17 for Eu 5d, Sb 5s and Sb 5p. A shell may have gaps between its marks, so its centre is a mean and needn't be a level. Weight in a distant band can pull a mark far out, and the centre too.", "Densities of states are of both spins, and are converged to about 5%, except beside narrow peaks and in dips. Those at the Fermi level are averaged over about 0.1 eV, so beside a steep edge they take in its tail.", "The rest of the states lies in shells that aren't named, such as most elements' outer s, or in no orbital, as between the atoms. Most metals' empty p shells aren't projected on, so their neighbours' counts and shares take in part of that weight.", "The d shell of Eu is wide enough to take in part of the neighbours' states, so its weight in the filled states and at the Fermi level can be too high.", "These states are calculated without spin–orbit coupling, which would split Eu 4f and Sb 5p.", "The remaining notes are on the crystal's structure and ground state.", "r²SCAN puts Eu's filled 4f levels too high, which narrows the gap of a compound of divalent Eu or closes it, and its volume can be 5% too small.", "r²SCAN can choose the wrong magnetic order in a metal."], "caution": "The crystal's structure or ground state is in some doubt; see the notes after the results.", "values": {"filled_shells": {"Eu 5d": {"electrons_per_atom": 1.6, "centre_eV": null, "lower_mark_eV": null, "upper_mark_eV": -0.9}, "Eu 4f": {"electrons_per_atom": 6.9, "centre_eV": -0.34, "lower_mark_eV": -0.4, "upper_mark_eV": -0.3}, "Cu 3d": {"electrons_per_atom": 9.8, "centre_eV": -3.31, "lower_mark_eV": -4.0, "upper_mark_eV": -2.4}, "Sb 5s": {"electrons_per_atom": 1.5, "centre_eV": -9.99, "lower_mark_eV": -10.5, "upper_mark_eV": -7.3}, "Sb 5p": {"electrons_per_atom": 3.9, "centre_eV": -3.03, "lower_mark_eV": -5.1, "upper_mark_eV": -1.4}}, "states_at_the_fermi_level_per_eV_per_atom": 0.26, "mean_states_per_eV_per_atom_in_ranges_from_the_fermi_level": {"−1.5 to 0 eV": 1.74, "−0.3 to 0 eV": 2.03, "0 to 0.3 eV": 0.31, "0 to 1.5 eV": 0.4}, "shares_at_the_fermi_level_percent": {"Eu 5d": 42, "Eu 4f": 35, "Sb 5p": 10, "Cu 3d": 3, "the rest": 9}, "states_at_the_fermi_level_per_eV_per_atom_of_its_element": {"Eu 5d": 0.33, "Eu 4f": 0.28, "Cu 3d": 0.027, "Sb 5s": 0.003, "Sb 5p": 0.08}}, "structure": {"cell": {"a": 4.464, "c": 8.569}, "sites": [["Eu", "2a", 0, 0, 0], ["Cu", "2c", "1/3", "2/3", 0.25], ["Sb", "2d", "1/3", "2/3", 0.75]], "relaxed_in": "r²SCAN", "starting_structure": "a calculated one from the Materials Project"}, "ground_state": {"method": "r²SCAN", "program": "our DFT code", "energy_above_hull_meV_per_atom": 0, "magnetic_order": "ferromagnetic"}, "notes_on_the_results": {"notes": ["Part of Eu 5d lies far down, among the s bands, which pull its lower mark down to −9.5 eV, and can pull its centre too, which comes out at −3.50 eV, so neither is given as a value.", "Within 1.5 eV of the Fermi level the density of states, per eV and atom and averaged over about 0.1 eV, is highest (10.22) at −0.35 eV. It stays above half of that from −0.42 to −0.23 eV. Within 1.5 eV of the Fermi level it is lowest (0.077) at −0.65 eV.", "The remaining notes are on the crystal's structure and ground state.", "Spin–orbit coupling takes the ground state's density of states at the Fermi level from 0.26 to 0.55 per eV per atom. So large a change may come from a sharp peak, and is then unreliable."]}, "run_times": {"this_property": ["Our DFT code, r²SCAN single point with density of states (6 atoms, 324 k-points, 2,312-point k-mesh for the density of states, spin-polarised): 25 s on 16 vCPUs (AMD EPYC)."]}}